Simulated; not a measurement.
{"material": "YIr₂ on CdZnTe₂(110)", "family": "metallic compounds on III–V and II–VI semiconductors", "design": {"semiconductor": "CdZnTe2", "face": "(110)", "contact": "YIr2"}, "name": "YIr₂ on CdZnTe₂(110)", "semiconductor": "CdZnTe2", "semiconductor_face": "(110)", "contact": "YIr2", "contact_structure": "relaxed from COD 2310885", "contact_space_group": "Fd-3m", "spin": "none, so any magnetic order is left out", "terminating_element": null, "segregated_element": null, "method": "Periodic cells of alternating semiconductor and contact, each with two interfaces and its own orientation of the contact, which takes the strain. The learned potential PET-MAD chose each cell's endings and arrangement. Our DFT code then relaxed all but the semiconductor's middle in r²SCAN (PAW, 480 eV). A barrier joins r²SCAN's Fermi level to the bulk's HSE06 band edges through the electrostatic potential in that middle, with spin–orbit coupling in the valence edge. It and the interface energy are means of the cell's two interfaces. The interface energy is against the bulk semiconductor and the strained contact, whose strain energy is the learned potential's, at the chemical potentials given, which are in the middle of any range that is left free, and against the pure element for any added atoms. That with no reservoir has each cell at the potentials that favour it least, of those that the two crystals allow with the difference between the two mixed elements held as given. A relaxation has settled once its forces are under 0.12 eV/Å and the next step promises under 0.03 eV, or once they are under 0.35 eV/Å and two steps have gained under 0.03 eV.", "check_against_measurements": {"summary": "This method failed its comparison with measurements on such contacts. Against 47 published barriers of cleanly laid contacts on III–V crystals, nearly all pure metals and two on an antimony-covered face, it was 0.30 eV off (root mean square), and 0.19 eV too low on average. The difference between two contacts on one crystal was 0.22 eV off, which is worse than the 0.17 eV of predicting none, though the difference between two semiconductors under one metal did beat that. These compounds, the ordered alloys and interface energies are unchecked. So these values are this method's, and aren't known to be a real contact's.", "properties": {}}, "notes": ["with one cell, the barrier is that of the arrangement found, and another search could give a different one", "every interface is clean and at 0 K; the search lets the outer 3 to 4 Å of each crystal mix, which for a reactive metal can take up most or all of the contact, as that may be only 11 Å thick", "the search is short and can miss the lowest arrangement, and the barriers have no image lowering or band bending", "the k-mesh is shifted to leave out the zone's centre, so states at a band's very edge aren't sampled; a negative barrier means that the Fermi level lies in the band, and its size is rough", "VASP supplied the band edges' small steps from the k-mesh to the true extrema, and the spin–orbit shift", "the two mixed elements' chemical potentials differ as the energies of formation of CdTe and ZnTe do, or as nearly as the contact allows", "CdZnTe₂ is an ordered crystal, which stands for the alloy with equal parts", "a parent compound's calculated gap is 0.2 to 0.4 eV too narrow, so this crystal's is probably narrower than the real alloy's", "the comparison with measurements above has no II–VI crystal; in a separate one, electron barriers on ZnS, ZnTe and CdTe were nearly 0.4 eV too low"], "caution": "Some of these results are doubtful; see the notes after them.", "electron_barrier_eV": 0.2, "hole_barrier_eV": 1.28, "hse06_band_gap_eV": 1.48, "interface_energy_J_per_m2": 0.25, "interface_energy_with_no_reservoir_J_per_m2": 1.11, "values_are": "means over the cells", "cells_without_a_result": 0, "barrier_standard_error_eV": 0.15, "barrier_standard_error_is": "from the difference between a cell's two interfaces", "chemical_potentials_against_the_elements_eV": {"Cd": -0.56, "Zn": -0.56, "Te": -0.56, "Y": -1.33, "Ir": -0.66}, "cells": [{"contact_face": "(110)", "contact_strains_percent": [3.6, 2.6], "area_angstrom2": 85.5, "formula": "Cd18Ir44Te41Y26Zn16", "electron_barrier_eV": 0.2, "hole_barrier_eV": 1.28, "interface_energy_J_per_m2": 0.25, "rough_electron_barriers_at_the_semiconductors_upper_and_lower_faces_from_the_field_in_its_middle_eV": [0.35, 0.05], "k_mesh": [4, 2, 1], "largest_force_eV_per_angstrom": 0.031, "relaxation_settled": true, "thickest_mixed_layer_angstrom": 1.0, "contact_atoms": 70, "contact_atoms_over_3.6_angstrom_from_the_semiconductors": 45, "structure_from_the_learned_potential": {"lattice_angstrom": [[4.468, 6.376, 0.0], [-8.936, 6.376, 0.0], [0.538, -0.171, 44.944]], "species": ["Y", "Y", "Y", "Y", "Ir", "Ir", "Ir", "Ir", "Ir", "Ir", "Ir", "Ir", "Ir", "Ir", "Y", "Ir", "Y", "Ir", "Y", "Y", "Zn", "Te", "Te", "Te", "Y", "Te", "Te", "Te", "Te", "Cd", "Cd", "Cd", "Zn", "Te", "Zn", "Te", "Zn", "Te", "Te", "Cd", "Te", "Cd", "Te", "Cd", "Zn", "Te", "Zn", "Te", "Zn", "Te", "Te", "Cd", "Te", "Cd", "Te", "Cd", "Zn", "Te", "Zn", "Te", "Zn", "Te", "Te", "Cd", "Te", "Cd", "Te", "Cd", "Zn", "Te", "Zn", "Te", "Zn", "Te", "Te", "Cd", "Te", "Cd", "Te", "Cd", "Te", "Zn", "Zn", "Te", "Zn", "Te", "Cd", "Cd", "Te", "Cd", "Te", "Te", "Te", "Y", "Te", "Te", "Te", "Y", "Y", "Y", "Y", "Ir", "Ir", "Ir", "Ir", "Ir", "Ir", "Ir", "Ir", "Ir", "Ir", "Ir", "Ir", "Y", "Y", "Y", "Y", "Ir", "Ir", "Ir", "Ir", "Ir", "Ir", "Ir", "Ir", "Y", "Y", "Y", "Y", "Ir", "Ir", "Ir", "Ir", "Ir", "Ir", "Ir", "Ir", "Y", "Y", "Y", "Y", "Ir", "Ir", "Ir", "Ir"], "cartesian_positions_angstrom": [[-4.216, 6.133, -17.695], [-0.898, 6.106, -17.689], [0.262, 2.93, -17.67], [-5.368, 9.238, -17.694], [-2.525, 10.886, -17.613], [4.134, 6.039, -17.596], [1.895, 7.685, -17.58], [-0.314, 9.289, -17.56], [-2.552, 8.48, -16.353], [1.846, 5.274, -16.354], [-7.035, 6.896, -16.342], [-2.582, 3.71, -16.276], [-4.785, 7.68, -15.238], [-2.561, 6.108, -15.199], [-0.857, 1.287, -15.175], [1.915, 2.874, -15.137], [-4.184, 10.686, -15.122], [-0.366, 4.459, -15.114], [-5.26, 4.686, -15.064], [0.158, 7.58, -15.0], [-2.493, 4.102, -13.712], [2.307, 5.19, -13.613], [-2.345, 8.681, -13.476], [-7.091, 6.946, -13.461], [0.308, 3.284, -12.636], [-2.451, 1.963, -12.295], [-4.486, 5.178, -10.241], [-4.481, 11.51, -10.194], [-0.033, 4.942, -10.054], [-2.426, 3.424, -9.715], [-2.219, 9.98, -9.691], [2.346, 3.605, -9.378], [-4.443, 6.309, -7.867], [-2.243, 7.863, -7.876], [-8.945, 6.326, -7.844], [-6.693, 7.778, -7.766], [-0.014, 6.423, -7.754], [2.224, 7.817, -7.793], [-4.468, 4.912, -5.585], [-2.234, 9.564, -5.585], [-4.468, 11.288, -5.585], [2.234, 3.188, -5.585], [0.0, 4.912, -5.585], [-2.234, 3.188, -5.585], [-4.468, 6.376, -3.351], [-2.234, 7.841, -3.351], [-8.936, 6.376, -3.351], [-6.702, 7.841, -3.351], [0.0, 6.376, -3.351], [2.234, 7.841, -3.351], [-4.468, 4.912, -1.117], [-2.234, 9.564, -1.117], [-4.468, 11.288, -1.117], [2.234, 3.188, -1.117], [0.0, 4.912, -1.117], [-2.234, 3.188, -1.117], [-4.468, 6.376, 1.117], [-2.234, 7.841, 1.117], [-8.936, 6.376, 1.117], [-6.702, 7.841, 1.117], [0.0, 6.376, 1.117], [2.234, 7.841, 1.117], [-4.468, 4.912, 3.351], [-2.234, 9.564, 3.351], [-4.468, 11.288, 3.351], [2.234, 3.188, 3.351], [0.0, 4.912, 3.351], [-2.234, 3.188, 3.351], [-4.468, 6.376, 5.585], [-2.234, 7.841, 5.585], [-8.936, 6.376, 5.585], [-6.702, 7.841, 5.585], [0.0, 6.376, 5.585], [2.234, 7.841, 5.585], [-4.487, 4.898, 7.861], [-2.249, 9.558, 7.793], [-4.459, 11.317, 7.807], [2.264, 3.204, 7.773], [0.021, 4.898, 7.8], [-2.23, 3.18, 7.824], [-2.235, 7.678, 9.949], [0.024, 0.104, 9.968], [0.079, 6.303, 10.049], [-6.69, 7.9, 10.034], [-4.554, 6.323, 10.13], [2.239, 7.91, 10.145], [-2.11, 9.736, 11.693], [-2.187, 3.561, 12.116], [-4.405, 11.281, 12.1], [2.154, 3.336, 12.172], [0.056, 5.16, 12.396], [-4.554, 5.058, 12.501], [-6.321, 8.191, 14.543], [-7.273, 5.384, 14.704], [-2.043, 8.411, 15.339], [-1.942, 3.582, 15.416], [2.596, 5.466, 15.449], [-0.255, 6.052, 16.888], [-3.805, 5.787, 16.904], [0.693, 2.543, 16.906], [-4.746, 9.235, 16.988], [0.233, 9.112, 17.081], [-4.194, 12.271, 17.11], [-1.966, 10.712, 17.11], [2.466, 7.568, 17.125], [2.344, 5.084, 18.166], [-6.469, 6.683, 18.185], [-1.97, 8.23, 18.19], [-2.066, 3.543, 18.282], [-4.244, 7.527, 19.446], [-6.491, 9.111, 19.45], [0.201, 4.325, 19.476], [-2.022, 5.924, 19.483], [0.786, 7.526, 19.551], [-4.796, 4.28, 19.57], [-0.377, 1.125, 19.576], [-3.685, 10.719, 19.602], [-2.024, 3.522, 20.825], [-6.478, 6.712, 20.773], [-2.015, 8.338, 20.762], [2.467, 5.129, 20.757], [0.208, 9.097, 22.132], [-4.257, 12.291, 22.118], [-2.021, 10.701, 22.124], [2.44, 7.507, 22.131], [-0.358, 5.887, 22.117], [-4.838, 9.07, 22.112], [0.786, 2.758, 22.116], [-3.679, 5.95, 22.112], [-2.03, 8.299, 23.397], [2.448, 5.12, 23.404], [-6.483, 6.724, 23.397], [-2.042, 3.522, 23.446], [-4.259, 7.516, 24.696], [0.206, 4.326, 24.7], [-6.5, 9.106, 24.692], [-2.016, 5.926, 24.699], [-4.828, 4.3, 24.705], [-0.36, 1.108, 24.716], [0.79, 7.548, 24.705], [-3.682, 10.727, 24.694], [-6.509, 6.728, 26.039], [-1.997, 3.517, 26.057], [2.422, 5.117, 26.032], [-2.026, 8.308, 26.037]]}, "structure_relaxed_in_r2scan": {"lattice_angstrom": [[4.468, 6.376, 0.0], [-8.936, 6.376, 0.0], [0.542, -0.161, 44.9]], "species": ["Y", "Y", "Y", "Y", "Ir", "Ir", "Ir", "Ir", "Ir", "Ir", "Ir", "Ir", "Ir", "Ir", "Y", "Ir", "Y", "Ir", "Y", "Y", "Zn", "Te", "Te", "Te", "Y", "Te", "Te", "Te", "Te", "Cd", "Cd", "Cd", "Zn", "Te", "Zn", "Te", "Zn", "Te", "Te", "Cd", "Te", "Cd", "Te", "Cd", "Zn", "Te", "Zn", "Te", "Zn", "Te", "Te", "Cd", "Te", "Cd", "Te", "Cd", "Zn", "Te", "Zn", "Te", "Zn", "Te", "Te", "Cd", "Te", "Cd", "Te", "Cd", "Zn", "Te", "Zn", "Te", "Zn", "Te", "Te", "Cd", "Te", "Cd", "Te", "Cd", "Te", "Zn", "Zn", "Te", "Zn", "Te", "Cd", "Cd", "Te", "Cd", "Te", "Te", "Te", "Y", "Te", "Te", "Te", "Y", "Y", "Y", "Y", "Ir", "Ir", "Ir", "Ir", "Ir", "Ir", "Ir", "Ir", "Ir", "Ir", "Ir", "Ir", "Y", "Y", "Y", "Y", "Ir", "Ir", "Ir", "Ir", "Ir", "Ir", "Ir", "Ir", "Y", "Y", "Y", "Y", "Ir", "Ir", "Ir", "Ir", "Ir", "Ir", "Ir", "Ir", "Y", "Y", "Y", "Y", "Ir", "Ir", "Ir", "Ir"], "cartesian_positions_angstrom": [[-4.213, 6.149, -17.698], [-0.897, 6.11, -17.695], [0.276, 2.949, -17.672], [-5.371, 9.228, -17.686], [-2.55, 10.865, -17.648], [4.128, 6.038, -17.623], [1.886, 7.686, -17.583], [-0.301, 9.286, -17.58], [-2.508, 8.516, -16.33], [1.86, 5.311, -16.322], [-7.052, 6.856, -16.336], [-2.58, 3.715, -16.292], [-4.769, 7.687, -15.262], [-2.56, 6.113, -15.219], [-0.876, 1.27, -15.185], [1.924, 2.869, -15.167], [-4.167, 10.717, -15.109], [-0.368, 4.458, -15.111], [-5.301, 4.643, -15.103], [0.119, 7.548, -14.95], [-2.497, 4.113, -13.73], [2.321, 5.196, -13.604], [-2.405, 8.704, -13.474], [-7.1, 6.946, -13.479], [0.315, 3.282, -12.7], [-2.467, 1.978, -12.3], [-4.467, 5.161, -10.211], [-4.459, 11.476, -10.184], [-0.011, 4.978, -10.075], [-2.361, 3.428, -9.765], [-2.196, 9.94, -9.737], [2.334, 3.6, -9.414], [-4.447, 6.308, -7.872], [-2.235, 7.859, -7.871], [-8.949, 6.32, -7.862], [-6.699, 7.787, -7.773], [-0.005, 6.418, -7.778], [2.235, 7.83, -7.798], [-4.468, 4.912, -5.585], [-2.234, 9.564, -5.585], [-4.468, 11.288, -5.585], [2.234, 3.188, -5.585], [0.0, 4.912, -5.585], [-2.234, 3.188, -5.585], [-4.468, 6.376, -3.351], [-2.234, 7.841, -3.351], [-8.936, 6.376, -3.351], [-6.702, 7.841, -3.351], [0.0, 6.376, -3.351], [2.234, 7.841, -3.351], [-4.468, 4.912, -1.117], [-2.234, 9.564, -1.117], [-4.468, 11.288, -1.117], [2.234, 3.188, -1.117], [0.0, 4.912, -1.117], [-2.234, 3.188, -1.117], [-4.468, 6.376, 1.117], [-2.234, 7.841, 1.117], [-8.936, 6.376, 1.117], [-6.702, 7.841, 1.117], [0.0, 6.376, 1.117], [2.234, 7.841, 1.117], [-4.468, 4.912, 3.351], [-2.234, 9.564, 3.351], [-4.468, 11.288, 3.351], [2.234, 3.188, 3.351], [0.0, 4.912, 3.351], [-2.234, 3.188, 3.351], [-4.468, 6.376, 5.585], [-2.234, 7.841, 5.585], [-8.936, 6.376, 5.585], [-6.702, 7.841, 5.585], [0.0, 6.376, 5.585], [2.234, 7.841, 5.585], [-4.483, 4.892, 7.84], [-2.249, 9.542, 7.836], [-4.459, 11.307, 7.793], [2.253, 3.205, 7.795], [0.011, 4.9, 7.791], [-2.234, 3.164, 7.866], [-2.244, 7.668, 9.977], [0.034, 0.074, 9.982], [0.079, 6.283, 10.062], [-6.694, 7.891, 10.036], [-4.572, 6.295, 10.138], [2.246, 7.89, 10.168], [-2.152, 9.634, 11.849], [-2.193, 3.494, 12.214], [-4.42, 11.26, 12.108], [2.135, 3.315, 12.211], [0.037, 5.131, 12.385], [-4.565, 5.009, 12.477], [-6.341, 8.145, 14.548], [-7.258, 5.312, 14.734], [-2.077, 8.354, 15.328], [-1.943, 3.565, 15.417], [2.61, 5.491, 15.476], [-0.272, 6.012, 16.89], [-3.74, 5.85, 16.935], [0.706, 2.551, 16.904], [-4.742, 9.224, 16.962], [0.231, 9.141, 17.084], [-4.182, 12.249, 17.122], [-1.935, 10.735, 17.124], [2.457, 7.59, 17.114], [2.318, 5.03, 18.131], [-6.462, 6.692, 18.224], [-1.996, 8.242, 18.174], [-2.023, 3.63, 18.239], [-4.244, 7.548, 19.47], [-6.496, 9.106, 19.451], [0.2, 4.334, 19.51], [-2.01, 5.959, 19.528], [0.815, 7.557, 19.517], [-4.774, 4.284, 19.568], [-0.389, 1.118, 19.546], [-3.685, 10.733, 19.598], [-2.04, 3.533, 20.801], [-6.47, 6.697, 20.779], [-1.993, 8.368, 20.756], [2.482, 5.155, 20.738], [0.215, 9.119, 22.121], [-4.248, 12.301, 22.105], [-2.015, 10.714, 22.119], [2.457, 7.522, 22.105], [-0.341, 5.907, 22.088], [-4.838, 9.081, 22.088], [0.782, 2.775, 22.084], [-3.667, 5.97, 22.099], [-2.022, 8.3, 23.378], [2.449, 5.127, 23.376], [-6.484, 6.757, 23.385], [-2.032, 3.521, 23.422], [-4.251, 7.528, 24.672], [0.214, 4.349, 24.66], [-6.491, 9.121, 24.669], [-2.005, 5.928, 24.657], [-4.832, 4.299, 24.685], [-0.359, 1.11, 24.701], [0.8, 7.564, 24.682], [-3.682, 10.741, 24.665], [-6.5, 6.74, 26.004], [-1.978, 3.533, 26.025], [2.423, 5.12, 25.995], [-2.026, 8.301, 26.006]]}}], "notes_on_the_results": {"notes": ["in cell 1 the two interfaces together are rich in the semiconductor's anions, as the search could choose among a face's endings and add atoms; a real contact with fewer to draw on could have another barrier", "at electron barriers under 0.16 eV the Fermi level is inside r²SCAN's own conduction band, whose electrons may hold the barrier up", "the search could add or remove atoms at the chemical potentials given, as if from a reservoir, and the interface energy includes what that gained; had the two crystals been their only source, with pure elements left over or the alloy's proportions shifted, the same cells would give 1.11 J/m², or less if those elements reacted in turn"]}, "run_times": ["structure search with the learned potential PET-MAD, 3 runs (145 to 205 atoms): 843 to 1,234 s each on 16 vCPUs (AMD EPYC).", "r²SCAN relaxation in our DFT code (145 atoms): 593 s on 16 vCPUs (AMD EPYC).", "r²SCAN single point in our DFT code (145 atoms): 220 s on 60 vCPUs (AMD EPYC)."]}